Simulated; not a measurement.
{"formula": "KLuFeS3", "space_group": "Cm", "property": "relaxed structure and formation energy", "method": {"name": "r²SCAN", "program": "dft", "known_error": "On compounds other than oxides and halides in our tests, it missed measured formation enthalpies by 0.06 eV per atom and volumes by 1.6% on average. Its competing phases and elements may have used any of our builds. Put on one zero, their energies agreed within 0.13 meV per atom in nine of ten, but about one magnetic run in fifty ended in another state."}, "notes": ["The hull is built from a list of measured and predicted phases of these elements, in the same method. Most of those were relaxed by a learned potential and then loosely by DFT, which in a few left the potential's cell as it was.", "In our tests the cohesive energies of 22 transition metals missed by 0.4 eV per atom on average, and a compound carries its elements' errors in proportion.", "A label such as K1 counts that element's sites, in the structure's order.", "Our list of phases has no other structure of this formula, so none was compared.", "r²SCAN's large moments can open a gap in a chalcogenide or pnictide of Fe, Co or Ni that is really a metal, as FeSe is, though a real gap may also be over twice as wide.", "r²SCAN can choose the wrong magnetic order, or give one to a crystal that really has none."], "structure": {"cell": {"a": 17.447, "b": 15.443, "c": 9.185, "beta": 107.98}, "sites": [["K", "2a", 0, 0, 0], ["K", "2a", 0.4988, 0, 0.9988], ["K", "4b", 0.0001, 0.2513, 0.9984], ["K", "4b", 0.2013, 0.3762, 0.4547], ["K", "4b", 0.2023, 0.1247, 0.4559], ["Lu", "2a", 0.2694, 0, 0.0803], ["Lu", "2a", 0.7681, 0, 0.0779], ["Lu", "4b", 0.2684, 0.2501, 0.0835], ["Lu", "4b", 0.4318, 0.1243, 0.3732], ["Lu", "4b", 0.4324, 0.3755, 0.3686], ["Fe", "2a", 0.0668, 0, 0.6359], ["Fe", "2a", 0.5635, 0, 0.6328], ["Fe", "4b", 0.0619, 0.2544, 0.6309], ["Fe", "4b", 0.1355, 0.3747, 0.8172], ["Fe", "4b", 0.1386, 0.1181, 0.8238], ["S", "2a", 0.0411, 0, 0.3749], ["S", "2a", 0.2059, 0, 0.7565], ["S", "2a", 0.3292, 0, 0.3818], ["S", "2a", 0.5402, 0, 0.3735], ["S", "2a", 0.7023, 0, 0.7632], ["S", "2a", 0.8306, 0, 0.3817], ["S", "4b", 0.0034, 0.1271, 0.6897], ["S", "4b", 0.0412, 0.2514, 0.3747], ["S", "4b", 0.1602, 0.3753, 0.0776], ["S", "4b", 0.1605, 0.1236, 0.081], ["S", "4b", 0.1977, 0.2463, 0.7639], ["S", "4b", 0.3299, 0.251, 0.3835], ["S", "4b", 0.3711, 0.1258, 0.0714], ["S", "4b", 0.3714, 0.3743, 0.069], ["S", "4b", 0.4964, 0.1236, 0.6921]], "relaxed_in": "r²SCAN", "before_relaxation": {"source": "a calculated one from the Open Quantum Materials Database", "space_group": "P2_1/m", "cell": {"a": 8.561, "b": 3.879, "c": 9.441, "beta": 109}, "sites": [["K", "2e", 0.2188, 0.25, 0.2472], ["Lu", "2e", 0.669, 0.25, 0.1442], ["Fe", "2e", 0.0752, 0.25, 0.5931], ["S", "2e", 0.107, 0.25, 0.8425], ["S", "2e", 0.5423, 0.25, 0.8496], ["S", "2e", 0.7921, 0.25, 0.4561]]}}, "values": {"formation_energy_eV_per_atom": -1.591, "energy_above_hull_meV_per_atom": 17, "cohesive_energy_eV_per_atom": 4.71, "band_gap_eV": 0.18, "gap_is_direct": false, "least_direct_gap_eV": 0.22, "density_g_per_cm3": 4.13, "volume_Å3_per_atom": 24.52, "magnetic_order": "ferrimagnetic", "kind_of_order_is_decided_in_this_method": true, "net_moment_μB_per_formula_unit": 1.0, "dimensions_of_bonding": 3, "is_polar": true, "nearest_neighbours_Å": {"Fe–S": 2.27, "Lu–S": 2.63, "K–S": 3.16}, "neighbours": {"K1, K2, K3, K4 and K5": "7 S at 3.16 to 3.49 Å", "Lu1": "6 S at 2.64 to 2.84 Å and 2 Fe at 3.28 Å [LuS₆ octahedron, angles 87 to 94°]", "Lu2, Lu3, Lu4 and Lu5": "6 S at 2.63 to 2.82 Å [LuS₆ octahedron, angles 84 to 95°]", "Fe1, Fe2 and Fe4": "4 S at 2.29 to 2.39 Å and 2 Fe at 2.56 to 2.62 Å [FeS₄ tetrahedron, angles 105 to 113°]", "Fe3": "4 S at 2.27 to 2.36 Å and 2 Fe at 2.58 and 2.81 Å [FeS₄ tetrahedron, angles 106 to 114°]", "Fe5": "4 S at 2.27 to 2.37 Å, 2 Fe at 2.56 and 2.81 Å and 1 Lu at 3.28 Å [FeS₄ tetrahedron, angles 105 to 115°]", "S1, S4, S8, S9 and S10": "1 Fe at 2.27 to 2.30 Å, 2 Lu at 2.69 to 2.72 Å and 3 K at 3.28 to 3.31 Å", "S2, S7, S11 and S15": "3 Fe at 2.30 to 2.39 Å, 1 Lu at 2.79 to 2.84 Å and 2 K at 3.35 to 3.49 Å", "S3, S6, S12, S13 and S14": "3 Lu at 2.63 to 2.67 Å and 2 K at 3.16 to 3.18 Å", "S5": "3 Fe (1 at 2.35 and 2 at 2.39 Å), 1 Lu at 2.76 Å and 2 K at 3.41 Å"}, "shortest_distances_of_other_pairs_Å": {"Lu–Lu": 3.76, "K–Fe": 3.77, "K–K": 3.82}, "lowest_mixture_of_other_formulas": [{"formula": "KLuS2", "space_group": "R-3m", "share_of_atoms": 0.667, "formation_energy_eV_per_atom": -2.138, "structure_is_from": "the Materials Project"}, {"formula": "FeS", "space_group": "P4/nmm", "share_of_atoms": 0.333, "formation_energy_eV_per_atom": -0.55, "structure_is_from": "the Materials Project"}], "energy_above_that_mixture_meV_per_atom": 17}, "notes_on_the_results": {"notes": ["DFT reaches this structure both by itself and after a learned potential has taken the relaxation's first steps. No distortion of lower symmetry was looked for, except any that an order of spins or orbitals brings, so the crystal may be unstable against one.", "The crystal's relaxation began in space group P2_1/m with 12 atoms in the primitive cell, and didn't keep that symmetry.", "Through its 6 S, each Lu shares edges with 4 Lu and 2 Fe, and a corner with 1 Fe. Through its 4 S, each Fe shares edges with 2 Lu and 2 Fe, and corners with 1 Lu and 2 Fe (Fe–S–Fe 102 to 113°). That count leaves out K.", "The formation energy is relative to bcc K, hcp Lu (ferromagnetic in r²SCAN, unlike the real metal; the moments lower that metal by about 25 meV per Lu atom), ferromagnetic bcc Fe and orthorhombic S₈.", "Against the structure on which the magnetic orders were first compared, the lowest one's relaxation shifts atoms by up to 0.13 Å.", "The band gap is indirect, from the zone-boundary point k = (0, 0, 0.5) to Γ. Both edges of the gap belong to the minority spin. The least direct gap within one spin lies at the zone-boundary point k = (0, 0, 0.5). Here k is in the reciprocal axes of the conventional cell."]}, "run_times": {"relaxation_and_ground_state": ["The learned potential PET-OMat, first guess at the structure, which DFT may not use (12 atoms): 12 s on 4 vCPUs (AMD EPYC).", "r²SCAN single point, 8 runs (12 atoms): from 12 s (72 k-points, light settings) to 61 s (72 k-points, spin-polarised, light settings) on 4 vCPUs (Intel Xeon), summing to 4.0 min.", "r²SCAN single point, 17 runs (spin-polarised): from 14 s (12 atoms, 80 k-points, light settings) to 3.7 min (48 atoms, 20 k-points, light settings) on 16 vCPUs, summing to 13 min.", "r²SCAN relaxation, 6 runs (spin-polarised): from 12 s (12 atoms, 36 k-points, 5 steps) to 4.6 min (48 atoms, 18 k-points, 6 steps) on 16 vCPUs, summing to 12 min.", "r²SCAN single point with band energies, 2 runs (48 atoms, 36 k-points, spin-polarised): 2.7 min (bands at 51 k-points) and 2.9 min (bands at 10 k-points) on 16 vCPUs.", "Together these used 8.5 vCPU-hours."]}}